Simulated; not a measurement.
{"formula": "GaV4S8", "space_group": "F-43m", "property": "relaxed structure and ground state", "method": {"name": "BEEF-vdW", "program": "VASP 6.6.1", "in_general": "The crystal is relaxed with density functional theory in VASP, a plane-wave PAW code, using BEEF-vdW, a nonlocal van der Waals functional that was trained on molecules, solids and surfaces, with spin. DFT starts from a learned potential's guess (PET-MAD or PET-OMat) where that lies near the starting structure, and from the starting structure too where the guess goes far. A few collinear magnetic orders are tried wherever a moment survives, and the relaxation keeps the starting symmetry unless such an order lowers it. All this is at 0 K, for perfectly ordered crystals, without zero-point energy, spin–orbit coupling or a Hubbard U. VASP gives the energies, forces and stresses, and our own optimiser moves the atoms and the cell, with the stress corrected for the finite cutoff.", "caveats": ["The ground state's runs didn't search the filling of the open d or f shell, so a state of lower energy, perhaps with a gap, may have been missed."]}, "structure": {"cell": {"a": 9.772}, "sites": [["Ga", "4a", 0, 0, 0], ["V", "16e", 0.3945, 0.3945, 0.3945], ["S", "16e", 0.1364, 0.1364, 0.1364], ["S", "16e", 0.6286, 0.6286, 0.6286]], "relaxed_in": "BEEF-vdW", "starting_structure": "a measured one from the Crystallography Open Database", "before_relaxation": {"space_group": "F-43m", "cell": {"a": 9.661}, "sites": [["Ga", "4a", 0, 0, 0], ["V", "16e", 0.394, 0.394, 0.394], ["S", "16e", 0.1358, 0.1358, 0.1358], ["S", "16e", 0.6293, 0.6293, 0.6293]]}}, "values": {"volume_Å3_per_atom": 17.94, "density_g_per_cm3": 3.77, "formation_energy_eV_per_atom": -0.93, "band_gap_eV": 0.0, "magnetic_order": "ferromagnetic", "net_spin_moment_μB_per_formula_unit": 5.0, "largest_atomic_spin_moment_μB": 1.12}, "measured": ["Measured at an unlisted temperature: a = 9.661 Å (Pocha et al., Chemistry of Materials 12, 2882, 2000; COD 4002263). The relaxed volume is 3.5% larger. In the measured cell, the relaxed fractional coordinates put every atom within 0.02 Å of its measured place."], "notes_on_the_results": {"notes": ["Relaxed GaV₄S₈: space group F-43m, 13 atoms in the primitive cell, 17.94 Å³ per atom, 3.77 g/cm³", "Neighbours: Ga has 4 S at 2.31 Å [GaS₄ tetrahedron]. V has 6 S (3 at 2.31 and 3 at 2.56 Å) and 3 V at 2.92 Å [VS₆ octahedron, uneven bonds, angles 76 to 101°]. S1 has 1 Ga at 2.31 Å and 3 V at 2.56 Å. S2 has 3 V at 2.31 Å.", "Formation energy: −0.930 eV per atom, from α-Ga (space group Cmce), bcc V (space group Im-3m) and orthorhombic S₈ (space group Fddd).", "Magnetism: ferromagnetic, with a net moment of 5.00 μB per formula unit (μ₀M = 0.250 T). The moments within atomic spheres, whose radii are about 0.4 of each atom's shortest bond and so grow with it, are V 1.12, S1 −0.05, S2 −0.07 μB.", "This is the lowest state found from six collinear starts. On the structure relaxed from parallel spins, rougher runs with fewer k-points give the states these energies in meV per V, by the share of V–V pairs that are opposed: parallel, 0; none at 2.92 Å, 2/3 at 3.99 Å and 2/3 at 6.01 Å, +10.7; 2/3 at 2.92 Å, none at 3.99 Å and 2/3 at 6.01 Å (0.8 μB on V), +58; 2/3 at 2.92 Å, 2/3 at 3.99 Å and 1/3 at 6.01 Å (0.8 μB on V), +61. With each relaxed and with the full k-points, the best other state lies 10.4 meV per V higher. The list leaves out further states, from +61 up.", "The V ions lie on a symmetry axis with their d level partly filled, and no run started from a Jahn–Teller distortion that alternates from ion to ion. So BEEF-vdW could have missed a gap that needs such a distortion, or an order of the orbitals or charges.", "Band gap (BEEF-vdW): none, as the valence and conduction bands overlap, by at least 0.21 eV. The density of states at the Fermi level, averaged over about 0.1 eV, is 0.20 per eV per atom. Its spin polarisation is 100%, in favour of the minority spin. It is a half-metal: the majority spin has a gap of 0.92 eV, with the Fermi level 0.34 eV above the gap's lower edge."]}, "run_times": {"this_calculation": ["VASP, BEEF-vdW single point, 10 runs (13 atoms): from 63 s (3×3×3 k-mesh, spin-polarised, light settings) to 4.6 min (5×5×5 k-mesh, spin-polarised, light settings) on 16 vCPUs, summing to 18 min.", "VASP, BEEF-vdW single point, 5 runs (26 atoms, spin-polarised): from 2.9 min to 7.9 min (both of those: 64 k-points, light settings) on 32 vCPUs, summing to 25 min.", "The learned potential PET-OMat, finite-difference Hessian to precondition DFT's relaxation, 5 runs: from 10 s (13 atoms) to 17 s (26 atoms) on 4 vCPUs (AMD EPYC), summing to 69 s.", "VASP, BEEF-vdW relaxation, 3 runs (13 atoms, 5×5×5 k-mesh, 4 steps): from 3.0 min to 8.6 min (spin-polarised) on 16 vCPUs, summing to 16 min.", "VASP, BEEF-vdW relaxation, 2 runs (26 atoms, 108 k-points, spin-polarised): 18 min (3 steps) and 22 min (6 steps) on 32 vCPUs.", "VASP, BEEF-vdW single point with band energies, 2 runs (13 atoms, 6×6×6 k-mesh, spin-polarised): 4.6 min (bands at 32 k-points) and 9.6 min (bands at 121 k-points) on 16 vCPUs (AMD EPYC).", "Together these used 48 vCPU-hours."]}}